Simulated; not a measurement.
{"formula": "LaAg", "space_group": "Pnma", "property": "Bader charges", "method": {"name": "r²SCAN, with Bader's analysis of the density", "program": "our DFT code", "known_error": "In our tests on over 100 crystals, our DFT code's and VASP's mean charges of an element differed by 0.01 e in the median, and by about 0.3 e at most, in perchlorates, where our DFT code's match a calculation with all the electrons."}, "notes": ["A Bader charge is not an oxidation state: in a salt it's usually smaller, and in an alloy it also counts how the atoms share the space.", "Our own script averages the atoms' charges, and gives any maximum of the density on a bond between two like atoms of a non-metal or metalloid to those atoms.", "Electrons between the atoms, as in an electride, count as an atom's unless the density has a maximum there."], "values": {"mean_charges_e": {"La": 1.26, "Ag": -1.26}, "mean_basin_volumes_Å3": {"La": 27.0, "Ag": 30.4}}, "structure": {"cell": {"a": 7.761, "b": 4.964, "c": 5.952}, "sites": [["La", "4c", 0.1807, 0.25, 0.1313], ["Ag", "4c", 0.0373, 0.25, 0.631]], "relaxed_in": "r²SCAN", "starting_structure": "a calculated one from the Open Quantum Materials Database"}, "ground_state": {"method": "r²SCAN", "program": "our DFT code", "energy_above_hull_meV_per_atom": 0, "magnetic_order": "none"}, "run_times": {"this_property": ["Our DFT code, r²SCAN single point with Bader charges (8 atoms, 400 k-points): 34 s on 4 vCPUs (AMD EPYC)."]}}